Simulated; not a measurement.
{"material": "amorphous Ga₆₀Sn₁₆In₁₃Zn₁₁ oxide", "family": "amorphous oxide semiconductors", "design": {"base": "Ga", "second": "In", "second_percent": 13, "third": "Zn", "third_percent": 11, "fourth": "Sn", "fourth_percent": 16}, "nominal_atomic_percent": {"Ga": 23.76, "In": 5.15, "O": 60.4, "Sn": 6.34, "Zn": 4.36}, "method": "One cell of this glass, which learned potentials quenched from the melt and DFT then relaxed. One cell's values scatter about the glass's. Springs kept the hot anions from pairing. So fast a quench leaves more disorder than a real glass has, and the composition may really crystallise or unmix. VASP then calculated the cells in r²SCAN+rVV10 at one k-point, without spin. A cell counts as relaxed if no force is over 0.15 eV/Å. A learned potential proposes how the ions follow a strain or a field, and directions in which it slides are pinned. That can leave one cell's modulus a fifth too high. The moduli are Voigt's averages, an upper bound. Neighbours are counted within 1.32 times the cation's usual distance to its three nearest anions, and their means are over the cations. The mean bond length averages each kind of bond's median. The formation energy is from the elements' crystals and molecules, whose runs had their own cutoff and k-meshes, with no correction. The electrons' responses are plain r²SCAN's. ε∞ is from our DFT code, by perturbation theory on a 3×3×3 mesh, with the cells as VASP had relaxed them. The ions' part of κ is VASP's, with Born charges from a finite field at one k-point. The spectrum is VASP's, of independent electrons on a 3×3×3 mesh, with the empty bands raised by HSE06's shift. Tauc's line is fitted where α is 30,000 to 200,000 per cm, and no gap is given where it ends well below the cells' lowest transitions. The index is at 633 nm, from our DFT code's ε∞, with that spectrum's dispersion.", "check_against_measurements": {"summary": "Against measurements on dense films and bulk glasses of oxides and oxynitrides, this method's mean error, and its root-mean-square error in a change, were: density 1% low and 5% (45 cases); Young's modulus 18% low and 21% (29 cases); index 1% high and 3% (34 cases); dielectric constant κ 3% low and 37% (76 cases); Tauc gap 13% low and 23% (31 cases, and 1 with no value). Over amorphous materials of all sorts, they were 1% high and 2% for 50 bond lengths, and 1% high and 13% for 53 coordination numbers. No formation energy or thermal conductivity was compared. Those cases had ε∞ from VASP's finite field at one k-point, so the index and κ with our DFT code's ε∞ haven't been compared with measurements.", "properties": {"density": {"bar": "met", "least_change_taken_as_resolved": "12%"}, "Young's modulus": {"bar": "missed, with an error in a change of 21% (23% among films), against a bar of 11% and 64% for predicting no change", "least_change_taken_as_resolved": "26%"}, "refractive index": {"bar": "missed, with an error in a change of 4.1% among films, against a bar of 3.5% and 19% for predicting no change", "least_change_taken_as_resolved": "7%"}, "dielectric constant κ": {"bar": "missed, with an error in a change of 37% (45% among films), against a bar of 15% and 90% for predicting no change", "least_change_taken_as_resolved": "57%"}, "mean bond length": {"bar": "missed, with an error in a change of 2.7% among films, against a bar of 2% and 22% for predicting no change", "least_change_taken_as_resolved": "4%"}, "mean coordination number": {"bar": "missed, with an error in a change of 13% (15% among films), against a bar of 10% and 69% for predicting no change", "least_change_taken_as_resolved": "17%"}}}, "atoms_in_the_cell": {"Ga": 23, "In": 5, "O": 59, "Sn": 6, "Zn": 5}, "density_g_per_cm3": 5.611, "youngs_modulus_gpa": 106.916, "mean_coordination": 4.718, "mean_bond_length_angstrom": 1.964, "formation_energy_ev_per_atom": -1.875, "static_dielectric_constant": 11.414, "refractive_index": 1.984, "bulk_modulus_gpa": 104.442, "shear_modulus_gpa": 40.213, "electronic_dielectric_constant": 3.788, "hse06_gap_between_levels_at_gamma_ev": 2.962, "failures": [], "structure_from_the_learned_potential": {"cubic_cell_side_angstrom": 10.738, "positions_angstrom": {"Ga": [[1.584, 6.504, 8.711], [6.749, 2.644, 0.069], [0.487, 0.189, 0.128], [7.747, 9.564, 7.305], [6.822, 5.721, 1.032], [8.066, 7.29, 9.153], [10.544, 5.46, 0.899], [2.977, 4.929, 4.272], [9.848, 7.934, 6.335], [4.22, 6.438, 10.655], [9.521, 2.817, 1.52], [0.027, 5.065, 5.791], [9.142, 6.67, 3.36], [2.717, 1.916, 5.344], [7.805, 3.934, 3.943], [5.746, 4.361, 8.753], [6.91, 0.505, 1.983], [4.057, 0.82, 0.731], [4.461, 9.813, 5.216], [7.706, 1.988, 7.775], [4.306, 1.541, 8.081], [2.291, 7.449, 5.403], [7.31, 5.703, 6.494]], "In": [[4.881, 7.4, 7.32], [10.013, 1.696, 4.97], [7.181, 8.956, 4.458], [1.114, 8.431, 1.989], [4.071, 7.72, 2.786]], "O": [[2.275, 10.523, 0.559], [7.128, 3.236, 9.112], [3.582, 8.661, 6.249], [7.338, 0.3, 3.723], [0.194, 0.545, 6.43], [5.56, 5.282, 7.17], [8.362, 8.248, 2.974], [0.404, 4.081, 1.96], [6.715, 7.386, 6.052], [5.81, 2.017, 7.079], [8.064, 6.989, 0.231], [6.684, 8.531, 8.598], [0.538, 0.384, 9.06], [0.863, 8.327, 6.28], [5.231, 9.13, 3.688], [4.261, 10.49, 8.664], [7.286, 9.988, 0.669], [6.182, 10.141, 6.073], [4.106, 3.383, 8.66], [7.934, 5.391, 2.754], [9.414, 2.711, 8.192], [3.374, 3.621, 5.486], [2.741, 5.559, 9.991], [9.595, 6.515, 5.151], [3.886, 6.482, 4.505], [2.973, 2.359, 0.642], [10.536, 6.778, 2.149], [8.014, 1.775, 1.063], [8.169, 5.671, 8.24], [9.181, 2.794, 3.389], [5.459, 1.421, 10.183], [9.203, 8.342, 8.081], [9.222, 4.217, 0.225], [0.956, 3.462, 9.075], [6.236, 3.935, 1.238], [5.206, 6.563, 1.521], [3.231, 3.936, 2.754], [0.065, 6.078, 9.952], [4.688, 9.783, 0.43], [2.602, 1.591, 7.189], [4.324, 7.746, 9.321], [5.835, 5.64, 10.014], [2.244, 8.466, 3.681], [6.193, 3.081, 4.12], [0.13, 5.7, 7.524], [8.779, 9.35, 5.773], [4.228, 0.876, 4.929], [2.841, 6.323, 7.238], [8.236, 4.424, 5.649], [7.59, 0.251, 8.521], [8.145, 1.607, 5.988], [0.329, 3.252, 6.001], [1.49, 1.7, 3.944], [1.395, 5.765, 4.767], [1.558, 8.396, 9.013], [2.841, 7.768, 0.94], [10.438, 9.45, 0.907], [5.201, 1.275, 2.106], [0.191, 1.602, 1.275]], "Sn": [[0.59, 1.986, 7.774], [9.837, 4.547, 8.931], [3.097, 9.136, 10.036], [6.107, 10.18, 9.748], [6.297, 1.358, 5.187], [1.741, 2.655, 2.197]], "Zn": [[0.79, 9.693, 7.671], [5.018, 3.194, 2.563], [8.647, 8.687, 1.106], [3.534, 4.547, 7.113], [2.642, 3.663, 9.989]]}}, "structure_relaxed_by_dft": {"cubic_cell_side_angstrom": 10.718, "positions_angstrom": {"Ga": [[1.567, 6.499, 8.682], [6.712, 2.626, 0.069], [0.476, 0.191, 0.126], [7.737, 9.549, 7.292], [6.824, 5.705, 1.028], [8.048, 7.268, 9.148], [10.528, 5.47, 0.893], [2.968, 4.934, 4.251], [9.828, 7.906, 6.336], [4.214, 6.433, 10.645], [9.492, 2.822, 1.515], [0.015, 5.035, 5.764], [9.14, 6.665, 3.347], [2.702, 1.914, 5.336], [7.798, 3.923, 3.94], [5.748, 4.368, 8.734], [6.91, 0.498, 1.986], [4.033, 0.803, 0.741], [4.437, 9.802, 5.199], [7.695, 1.981, 7.772], [4.307, 1.543, 8.101], [2.291, 7.439, 5.398], [7.31, 5.693, 6.471]], "In": [[4.866, 7.381, 7.299], [9.995, 1.651, 4.951], [7.173, 8.941, 4.457], [1.127, 8.447, 2.003], [4.074, 7.728, 2.769]], "O": [[2.26, 10.487, 0.585], [7.129, 3.236, 9.104], [3.567, 8.657, 6.255], [7.342, 0.303, 3.728], [0.229, 0.525, 6.411], [5.551, 5.279, 7.142], [8.356, 8.246, 2.969], [0.392, 4.081, 1.962], [6.713, 7.381, 6.032], [5.805, 2.016, 7.078], [8.077, 6.971, 0.248], [6.659, 8.499, 8.582], [0.562, 0.393, 9.042], [0.86, 8.309, 6.26], [5.234, 9.129, 3.673], [4.228, 10.45, 8.652], [7.263, 9.957, 0.662], [6.165, 10.12, 6.072], [4.105, 3.394, 8.66], [7.936, 5.372, 2.74], [9.407, 2.694, 8.179], [3.369, 3.622, 5.465], [2.728, 5.562, 9.973], [9.551, 6.491, 5.145], [3.889, 6.486, 4.489], [2.941, 2.337, 0.629], [10.556, 6.78, 2.16], [7.999, 1.763, 1.048], [8.152, 5.651, 8.223], [9.163, 2.772, 3.386], [5.416, 1.407, 10.139], [9.186, 8.325, 8.079], [9.196, 4.226, 0.216], [0.953, 3.467, 9.057], [6.203, 3.927, 1.231], [5.211, 6.553, 1.532], [3.213, 3.937, 2.727], [0.058, 6.085, 9.922], [4.672, 9.74, 0.443], [2.606, 1.613, 7.194], [4.305, 7.732, 9.293], [5.847, 5.662, 9.986], [2.265, 8.503, 3.688], [6.178, 3.078, 4.128], [0.118, 5.686, 7.494], [8.781, 9.342, 5.758], [4.223, 0.889, 4.913], [2.828, 6.31, 7.21], [8.24, 4.382, 5.659], [7.563, 0.245, 8.525], [8.142, 1.579, 5.989], [0.337, 3.219, 5.976], [1.48, 1.678, 3.926], [1.379, 5.759, 4.737], [1.536, 8.39, 8.991], [2.827, 7.741, 0.939], [10.416, 9.437, 0.917], [5.196, 1.273, 2.098], [0.182, 1.602, 1.272]], "Sn": [[0.6, 1.986, 7.755], [9.818, 4.537, 8.914], [3.079, 9.116, 10.011], [6.079, 10.134, 9.731], [6.291, 1.356, 5.189], [1.725, 2.65, 2.191]], "Zn": [[0.806, 9.687, 7.635], [5.003, 3.192, 2.573], [8.638, 8.677, 1.101], [3.52, 4.529, 7.105], [2.634, 3.671, 9.979]]}}, "run_times": ["r²SCAN response to a field in our DFT code, 4 runs (96 to 99 atoms): 25 to 28 s each on one H100."]}